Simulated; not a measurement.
{"film": "amorphous Ga–Zn oxide (Ga:Zn = 1:5)", "defect": "one H in an oxygen vacancy", "method": "Plane-wave PAW DFT in VASP 6.6.1, with the potentials In_d, Ga_d_GW, Zn, O and H, at 450 eV, in a periodic amorphous cell of about 72 metal atoms, made self-consistent at the one k-point (¼, ¼, ¼). Each run begins with a rough one in PBEsol, which in a charged cell gives a BRMIX warning, as it starts from neutral atoms. Every run is a single point at a structure that r²SCAN relaxed in our DFT code, in a cell that a learned potential had quenched. A defect's structure is a minimum from a search about one site. It needn't be the lowest there, nor its charge the stable one. The cell has one defect for about 100 O, and a uniform background cancels any charge. Its O are matched to the perfect film's by the least movement, which also names any vacant site, and a distance from the defect is from the nearest of that site and its H. r²SCAN and LAK are meta-GGAs, and HSE06 is a screened hybrid. A hyperfine coupling, as ESR or ENDOR sees it, is between the cell's one unpaired electron and a nucleus, with the atoms at rest, scalar relativity and no spin–orbit coupling. It has an isotropic (Fermi contact) part and a dipolar one, and its principal values include both. The core's polarisation is included for O, and left out for the metals. The nuclear g-factors are 5.586 for ¹H, −0.758 for ¹⁷O, 1.231 for ¹¹⁵In, 1.344 for ⁶⁹Ga and 0.350 for ⁶⁷Zn, from PySCF's table. An atom's spin is that within its own sphere, so the atoms' spins add up to less than one, and H's small sphere holds only about 37% of a neutral H atom's. The spread is the share of the atoms over which the spin lies, by the participation ratio of their spins' sizes. The pattern's standard deviation is that in field of all the ESR lines together, resolved splittings included, from the couplings of all the cell's In, Ga and H, taken as those isotopes, over all directions, at a g of 2 and in a much greater field. It isn't one line's width, and where one nucleus gives most of it, ESR may see separate lines. In, Ga and Zn count as bonded to O within 2.65, 2.35 and 2.5 Å, and to H within 2.45, 2.2 and 2.25, and H to O within 1.3.", "film's_making": "The film is modelled by 7 cubic, periodic and stoichiometric cells of 150 atoms, with no surface and no hydrogen of their own. A learned potential cooled each from a melt, at 30 K/ps from 1,900 to 700 K, at no pressure. Most compositions were cooled more slowly, but those like this one then tend to crystallise. 1 more of this film's cells was dropped for beginning to crystallise. r²SCAN relaxed the cells to zero pressure, though a cube keeps a shear stress of about 1 GPa, and aged them: it put a vacancy (neutral, and +2) or a proton at each O, or a hydride beside each metal atom, relaxed, undid that and relaxed again, and kept any form that was over 0.04 eV lower with no O–O or metal–metal bond. A wider search can still find lower ones. A sputtered or ALD film isn't made so, and its structure may differ.", "known_errors": "Such a form is almost never the stable one, and many sites have none. Of about 2,100, 99% lay over the mean of the two neighbouring charges in HSE06, and a neutral H atom by 1.7 to 3.2 eV. In eight small radicals in r²SCAN, each element's largest principal values were on average within 3% of those of PySCF with all electrons. In another, whose spin lies in a p orbital of O, r²SCAN's isotropic part there was 50% too large, and HSE06's 4%. At a Zn with spin in its d shell, the core's term that is left out can exceed the isotropic coupling. In six defects' cells in r²SCAN, four k-points moved the largest isotropic coupling by at most 3%, though in three the gap closed, so a larger cell, which wasn't tried, might not hold the electron so. LAK's and HSE06's values are at r²SCAN's structure, and would differ at their own. No second code has repeated a film.", "lab_check": "Against the largest principal values at ten nuclei, of interstitial Zn in ZnSe, H in CaF₂, muonium in MgO and the radicals ZnH, GaO and InO, HSE06's median miss was 5%, with eight within 30%, which passes our bars of 15% and three quarters. r²SCAN's was 5%, and LAK's 6%. But the only Ga and In among them, in GaO and InO, were 46 and 68% too small in HSE06, 30 and 44% in r²SCAN, and 10 and 12% in LAK. We found no measured coupling of a vacancy, or in a film.", "series": "Hyperfine couplings: single H atoms in oxygen vacancies in amorphous Ga–Zn oxide (Ga:Zn = 1:5)", "cell": {"name": "cell 5, site 117, from a later search", "atoms_with_no_defect": "Ga12 Zn60 O78", "side_Å": 12.34, "film's_density_g/cm³": 5.27}, "charge": "0", "hydrogen_is": "H on metal", "metals_about_the_vacant_site_in_the_perfect_film": "Zn4", "atoms_within_4_Å_of_the_defect_or_described_below,_by_their_numbers_in_this_cell,_xyz_in_Å": "the vacant site: 0.92 -0.51 -0.25; H 149: 0.00 0.00 0.00; Zn 19: 0.43 0.05 1.53; Zn 58: -1.87 0.14 0.05; Zn 44: 2.64 -0.52 -1.12; Zn 52: 1.19 -2.63 -0.71; O 94: -1.46 -0.18 -2.09; O 109: -1.45 0.91 1.98; Zn 56: 0.16 0.75 -2.52; O 137: 3.44 0.41 0.37; O 72: 2.13 0.90 -2.40; O 122: 1.27 1.80 2.17; Zn 60: 2.50 2.08 0.65; O 140: -0.20 2.58 -1.88; O 82: -0.40 -3.02 -1.79; O 117: 0.79 -1.17 2.94; O 134: 1.86 -3.45 0.96; O 95: -0.87 -3.00 1.23; O 148: -2.82 1.81 -0.49; Zn 39: -1.84 -2.85 -0.37; O 90: -3.15 -1.35 -0.01; O 79: 3.76 -2.01 -1.54; Zn 23: -0.59 2.61 2.29; Zn 53: 2.25 -2.34 2.49; Zn 30: -1.40 3.29 -0.57; Zn 31: -1.32 -2.24 2.83; Zn 47: -1.29 -1.89 -3.09; Zn 45: -2.74 1.29 -2.47; Ga 2: 3.61 1.39 -3.48", "about_this_form": ["In r²SCAN this form's highest filled level lies over the conduction edge or within 0.3 eV of it, so in a larger cell the band may take its electrons."], "electrons": "one more than O²⁻, OH⁻, H⁻ and H₂ need", "spin's_spread": {"r²SCAN": 0.062, "LAK": 0.057, "HSE06": 0.049}, "atom_with_the_most_spin_in_its_sphere": {"r²SCAN": "Zn 52", "LAK": "Zn 52", "HSE06": "Zn 52"}, "nuclei,_which_are_any_H_and_the_atoms_with_the_most_spin_or_contact_density": [{"nucleus": "¹H of atom 149", "neighbours_(and_how_many_O_each_metal_has)": "Zn at 1.59 Å (3 O), Zn at 1.88 Å (4 O); nearest O at 2.56 and 2.62 Å", "spin_in_s,_p_and_d": {"r²SCAN": "0.015 0.001 0.000", "LAK": "0.015 0.001 0.000", "HSE06": "0.013 0.001 0.000"}, "isotropic_coupling_MHz": {"r²SCAN": 59.4, "LAK": 58.7, "HSE06": 50.3}, "principal_values_MHz": {"r²SCAN": [56.0, 56.3, 66.0], "LAK": [54.9, 55.4, 65.6], "HSE06": [46.1, 46.4, 58.4]}}, {"nucleus": "⁶⁷Zn of atom 52", "neighbours": "O at 1.96, 1.97 and 2.22 Å; nearest metal Zn at 2.60 Å", "from_the_defect_Å": 2.19, "in_the_perfect_film": "O at 1.95, 1.96, 1.97 and 2.16 Å; nearest metal Zn at 2.74 Å", "moved_from_there_Å": 0.64, "spin_in_s,_p_and_d": {"r²SCAN": "0.073 0.051 0.008", "LAK": "0.080 0.057 0.005", "HSE06": "0.082 0.056 0.008"}, "isotropic_coupling_MHz": {"r²SCAN": 338, "LAK": 350, "HSE06": 367}, "principal_values_MHz": {"r²SCAN": [327, 331, 356], "LAK": [338, 342, 370], "HSE06": [355, 358, 386]}}, {"nucleus": "⁶⁷Zn of atom 44", "neighbours": "O at 1.91, 1.92 and 1.98 Å; nearest metal Zn at 2.60 Å", "from_the_defect_Å": 1.93, "in_the_perfect_film": "O at 1.88, 1.91, 1.97 and 2.06 Å; nearest metal Zn at 2.82 Å", "moved_from_there_Å": 0.24, "spin_in_s,_p_and_d": {"r²SCAN": "0.048 0.045 0.013", "LAK": "0.050 0.050 0.011", "HSE06": "0.055 0.051 0.013"}, "isotropic_coupling_MHz": {"r²SCAN": 219, "LAK": 220, "HSE06": 240}, "principal_values_MHz": {"r²SCAN": [207, 211, 237], "LAK": [207, 211, 241], "HSE06": [228, 231, 261]}}, {"nucleus": "¹⁷O of atom 79", "neighbours_(and_how_many_O_each_metal_has)": "Ga at 1.85 Å (4 O), Zn at 1.91 Å (3 O), Zn at 1.99 Å (4 O)", "from_the_defect_Å": 3.46, "in_the_perfect_film": "Ga at 1.85 Å (4 O), Zn at 1.88 Å (4 O), Zn at 1.98 Å (4 O)", "moved_from_there_Å": 0.24, "spin_in_s,_p_and_d": {"r²SCAN": "0.009 0.072 0.000", "LAK": "0.009 0.074 0.000", "HSE06": "0.010 0.074 0.000"}, "isotropic_coupling_MHz": {"r²SCAN": -82, "LAK": -84, "HSE06": -85}, "principal_values_MHz": {"r²SCAN": [-68, -68, -111], "LAK": [-71, -71, -111], "HSE06": [-70, -70, -115]}}, {"nucleus": "¹⁷O of atom 82", "neighbours_(and_how_many_O_each_metal_has)": "Zn at 1.93 Å (4 O), Zn at 1.96 Å (3 O), Zn at 2.03 Å (4 O), Zn at 2.05 Å (4 O)", "from_the_defect_Å": 3.23, "in_the_perfect_film": "Zn at 1.96 Å (4 O), Zn at 1.97 Å (4 O), Zn at 2.02 Å (4 O), Zn at 2.06 Å (4 O)", "moved_from_there_Å": 0.04, "spin_in_s,_p_and_d": {"r²SCAN": "0.005 0.037 0.000", "LAK": "0.005 0.043 0.000", "HSE06": "0.005 0.037 0.000"}, "isotropic_coupling_MHz": {"r²SCAN": -47.9, "LAK": -48.6, "HSE06": -46.2}, "principal_values_MHz": {"r²SCAN": [-40.4, -40.5, -62.8], "LAK": [-40.7, -41.0, -64.2], "HSE06": [-38.5, -38.7, -61.3]}}, {"nucleus": "⁶⁷Zn of atom 58", "neighbours": "O at 1.96, 2.00, 2.12 and 2.20 Å; H at 1.88 Å; nearest metal Zn at 2.74 Å", "from_the_defect_Å": 1.88, "in_the_perfect_film": "O at 1.93, 1.97, 2.03 and 2.14 Å; nearest metal Zn at 2.84 Å", "moved_from_there_Å": 0.23, "spin_in_s,_p_and_d": {"r²SCAN": "0.004 0.005 0.003", "LAK": "0.004 0.005 0.003", "HSE06": "0.005 0.005 0.002"}, "isotropic_coupling_MHz": {"r²SCAN": 18.0, "LAK": 18.8, "HSE06": 22.4}, "principal_values_MHz": {"r²SCAN": [16.5, 17.2, 20.3], "LAK": [17.2, 17.9, 21.2], "HSE06": [20.9, 21.4, 24.7]}}, {"nucleus": "⁶⁹Ga of atom 2", "neighbours": "O at 1.82, 1.83, 1.87 and 1.90 Å; nearest metal Zn at 2.83 Å", "from_the_defect_Å": 4.61, "in_the_perfect_film": "O at 1.81, 1.83, 1.87 and 1.88 Å; nearest metal Zn at 2.79 Å", "moved_from_there_Å": 0.08, "spin_in_s,_p_and_d": {"r²SCAN": "0.003 0.002 0.000", "LAK": "0.002 0.002 0.000", "HSE06": "0.002 0.002 0.000"}, "isotropic_coupling_MHz": {"r²SCAN": 59.5, "LAK": 47.9, "HSE06": 45.2}, "principal_values_MHz": {"r²SCAN": [58.1, 58.3, 62.0], "LAK": [46.5, 46.6, 50.7], "HSE06": [43.8, 43.9, 48.0]}}], "ESR_pattern's_standard_deviation_mT": {"whole": {"r²SCAN": 3.5, "LAK": 2.9, "HSE06": 2.7}, "without_the_nucleus_that_adds_most": {"r²SCAN": 2.5, "LAK": 2.2, "HSE06": 2.1}}, "run_times": ["r²SCAN single point with spin, and hyperfine couplings, in VASP (150 atoms): 985 s on 16 vCPUs (AMD EPYC).", "LAK single point with spin, and hyperfine couplings, in VASP (150 atoms): 1,145 s on 16 vCPUs (Intel Xeon).", "HSE06 single point with spin, and hyperfine couplings, in VASP (150 atoms): 2,669 s on 32 vCPUs (Intel Xeon)."]}